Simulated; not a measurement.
{"formula": "InSb2Se4Br", "space_group": "C2/m", "property": "relaxed structure and ground state", "method": {"name": "PBEsol", "program": "dft", "in_general": "The crystal is relaxed with density functional theory in a plane-wave PAW code, using PBEsol, a GGA functional, with spin. DFT starts from a learned potential's guess (PET-MAD or PET-OMat) where that lies near the starting structure, and from the starting structure too where the guess goes far. A few collinear magnetic orders are tried wherever a moment survives, and the relaxation keeps the starting symmetry unless such an order lowers it. All this is at 0 K, for perfectly ordered crystals, without zero-point energy, spin–orbit coupling, a Hubbard U or long-range dispersion forces."}, "structure": {"cell": {"a": 20.761, "b": 3.998, "c": 11.887, "beta": 119.09}, "sites": [["In", "4i", 0.1617, 0, 0.4346], ["Sb", "4i", 0.2056, 0, 0.0989], ["Sb", "4i", 0.4504, 0, 0.223], ["Se", "4i", 0.0359, 0, 0.2091], ["Se", "4i", 0.1777, 0, 0.8572], ["Se", "4i", 0.286, 0, 0.6576], ["Se", "4i", 0.4002, 0, 0.9722], ["Br", "4i", 0.3975, 0, 0.4706]], "relaxed_in": "PBEsol", "starting_structure": "a measured one from the Crystallography Open Database", "before_relaxation": {"space_group": "C2/m", "cell": {"a": 20.772, "b": 4.002, "c": 11.939, "beta": 118.14}, "sites": [["In", "4i", 0.1627, 0, 0.44], ["Sb", "4i", 0.2023, 0, 0.092], ["Sb", "4i", 0.4529, 0, 0.2226], ["Se", "4i", 0.0384, 0, 0.2147], ["Se", "4i", 0.1798, 0, 0.859], ["Se", "4i", 0.2879, 0, 0.6554], ["Se", "4i", 0.4028, 0, 0.9772], ["Br", "4i", 0.3956, 0, 0.4654]]}}, "values": {"volume_Å3_per_atom": 26.95, "density_g_per_cm3": 5.81, "formation_energy_eV_per_atom": -0.416, "band_gap_eV": 0.93, "least_direct_gap_eV": 1.04, "magnetic_order": "none"}, "measured": ["Measured at an unlisted temperature: a = 20.772 Å, b = 4.002 Å, c = 11.939 Å and β = 118.14° (Wang and Hwu, Chemistry of Materials, 2007; COD 4001461). The relaxed volume is 1.5% smaller. In the measured cell, the relaxed fractional coordinates put every atom within 0.08 Å of its measured place."], "notes_on_the_results": {"notes": ["Relaxed InSb₂Se₄Br: space group C2/m, 16 atoms in the primitive cell, 26.95 Å³ per atom, 5.81 g/cm³", "Neighbours: In has 4 Se (1 at 2.65, 1 at 2.68 and 2 at 2.74 Å) and 2 Br at 2.85 Å [InSe₄Br₂ octahedron]. Sb1 has 7 Se (5 at 2.64 to 2.99 and 2 at 3.45 Å). Sb2 has 5 Se (1 at 2.64, 2 at 2.73 and 2 at 3.08 Å) and 1 Br at 3.47 Å [1 more Br at 3.61 Å]. Se1 has 1 In at 2.68 Å and 2 Sb at 2.73 Å. Se2 has 5 Sb (1 at 2.64, 2 at 2.99 and 2 at 3.08 Å). Se3 has 3 In (1 at 2.65 and 2 at 2.74 Å) and 2 Sb at 3.45 Å. Se4 has 3 Sb (1 at 2.64 and 2 at 2.78 Å). Br has 2 In at 2.85 Å (89° apart) and 1 Sb at 3.47 Å. The shortest In–In distance is 3.78 Å and Sb–Sb 4.00 Å.", "The strongest bonds, judged by their lengths, form layers, and the shortest contact between those is Se–Se at 3.31 Å.", "Formation energy: −0.416 eV per atom, from tetragonal In (space group I4/mmm), rhombohedral Sb (space group R-3m), trigonal Se (space group P3_121) and solid Br₂ (space group Cmce).", "Magnetism: no moments survive from a start with parallel spins.", "Band gap (PBEsol): 0.93 eV, indirect, from a point near k = (0.39, 0, 0.11) to a point near k = (0.59, 0, −0.5). At their nearest, the two edges' k-points lie 0.28 Å⁻¹ apart. The least direct gap is 1.04 eV, at a point near k = (0.52, 0, −0.53). Here k is in the reciprocal axes of the conventional cell."]}, "run_times": {"this_calculation": ["PBEsol single point (16 atoms, 24 k-points, spin-polarised): 15 s on 4 vCPUs (AMD EPYC).", "PBEsol relaxation (16 atoms, 24 k-points, 10 steps): 66 s on 4 vCPUs (Intel Xeon).", "PBEsol relaxation (16 atoms, 90 k-points, 7 steps): 17 s on 16 vCPUs (AMD EPYC).", "PBEsol single point with band energies (16 atoms, 24 k-points, bands at 64 k-points): 8 s on 16 vCPUs (AMD EPYC).", "PBEsol single point with band energies, 3 runs (16 atoms, 24 k-points): from 24 s (bands at 11 k-points) to 49 s (bands at 33 k-points) on 4 vCPUs (Intel Xeon), summing to 1.8 min.", "Together these used 19 vCPU-minutes."]}}